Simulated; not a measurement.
{"formula": "PbVO2(SeO3)F", "space_group": "Pbca", "property": "an insulator's quasiparticle gap, as photoemission measures it", "method": {"name": "G₀W₀, starting from the crystal as relaxed in r²SCAN", "program": "dft", "settings": {"start": "r²SCAN"}, "as_run": ["G₀W₀ from r²SCAN, by the DFT code, on the structure that r²SCAN relaxed in the DFT code, with the screening's full dependence on frequency and without spin–orbit coupling or phonons."], "by_quantity": ["band gap, least direct gap: G₀W₀ from r²SCAN"], "in_general": "One step of many-body perturbation theory corrects a starting functional's band edges for screened exchange and correlation. Excitons, phonons and spin–orbit coupling, which usually lower absorption edges, are left out. Started from r²SCAN it averaged 0.1 eV above 24 simple solids' measured gaps, and started from HSE06 0.3, scattering by 0.2. Those tests extrapolated the basis, where this calculation takes the DFT code's correction for it, and their errors needn't hold where compact d or f levels form a band edge. The DFT code calculates the quasiparticle levels. Our own scripts extrapolate them in k-points, apply the DFT code's correction for the incomplete basis, interpolate the corrections onto the crystal's denser bands, and for heavy atoms may estimate spin–orbit coupling from its effect in r²SCAN."}, "notes": ["G₀W₀ from r²SCAN, by the DFT code, on the structure that r²SCAN relaxed in the DFT code, with the screening's full dependence on frequency and without spin–orbit coupling or phonons."], "caution": "Some of these results are doubtful; see the notes after them.", "structure": {"cell": {"a": 8.159, "b": 12.974, "c": 9.848}, "sites": [["Pb", "8c", 0.1463, 0.1744, 0.2387], ["V", "8c", 0.0821, 0.5969, 0.9492], ["Se", "8c", 0.1733, 0.5884, 0.5517], ["O", "8c", 0.0463, 0.016, 0.3732], ["O", "8c", 0.1323, 0.6074, 0.3873], ["O", "8c", 0.139, 0.1515, 0.5669], ["O", "8c", 0.1766, 0.6676, 0.8386], ["O", "8c", 0.2313, 0.0409, 0.055], ["F", "8c", 0.0974, 0.7011, 0.0999]], "relaxed_in": "r²SCAN", "starting_structure": "a measured one from the Crystallography Open Database"}, "values": {"band_gap_by_G₀W₀_from_r²SCAN_in_eV": 4.69, "least_direct_gap_by_G₀W₀_from_r²SCAN_in_eV": 4.69, "excess_of_the_least_direct_gap_over_the_band_gap_by_G₀W₀_from_r²SCAN_in_eV": 0}, "notes_on_the_results": {"notes": ["Band gap by G₀W₀: 4.69 eV, direct, at Γ. Other k-points, in another valley or along a flat band, lie so near an edge in energy that whether the gap is direct is too close to tell. Taken at face value, the conduction band is 0.01 eV higher at the zone-boundary point k = (0, 0, 0.5) than at Γ. Here k is in the reciprocal axes of the conventional cell.", "In r²SCAN, G₀W₀'s two edge states lie 3.02 eV apart. With bare exact exchange in place of r²SCAN's exchange and correlation they would lie 13.9 eV apart, so screening takes back 9.2 eV. The quasiparticles' weights Z are 0.77 at the top and 0.73 at the bottom.", "Convergence: 8 k-points, with the screening and the empty bands cut off at 100 eV, give an unconverged 4.95 eV between the final edge states. Extrapolating the mesh, from 4 and 8 points, changes that by −0.01 eV. The DFT code's own correction for the incomplete basis, taken from two further runs on that finer mesh, one without it and one with it and with the program's own choice of bands and screening cutoff, changes those states' separation by −0.25 eV. The numerical error is about ±0.25 eV, mostly from the basis. That error's share from the basis isn't measured for this crystal, but is taken as 40% of the correction, and at least 0.25 eV.", "The compact d levels of V converge very slowly with the basis in GW, so where they form a band edge, the gap rests on the DFT code's correction for that basis, and may be off by a few tenths of an eV. But its accuracy isn't established for V, where the error may be larger. Spin–orbit coupling narrows r²SCAN's gap by 0.04 eV, and with its effect on each edge G₀W₀ would give about 4.65 eV."], "on_the_method": {"caveats": ["The compact d levels of V converge very slowly with the basis in GW, so where they form a band edge, the gap rests on the DFT code's correction for that basis, and may be off by a few tenths of an eV. But its accuracy isn't established for V, where the error may be larger.", "The numerical error is about ±0.25 eV, mostly from the basis. That error's share from the basis isn't measured for this crystal, but is taken as 40% of the correction, and at least 0.25 eV."], "uncertainty_of_the_calculation": {"band gap": "0.25 eV"}}}, "run_times": {"this_calculation": ["G₀W₀@r²SCAN quasiparticle energies with their ground state, 2 runs (72 atoms, 2,687 bands, 100 eV screening cutoff): 2.4 min (4 k-points) and 3.6 min (8 k-points) on 60 vCPUs.", "G₀W₀@r²SCAN quasiparticle energies without the basis correction, with their ground state (72 atoms, 8 k-points, 2,687 bands, 100 eV screening cutoff): 5.0 min on 60 vCPUs (Intel Xeon).", "G₀W₀@r²SCAN quasiparticle energies with the basis correction, with their ground state (72 atoms, 8 k-points, 1,704 bands, 100 eV screening cutoff): 7.4 min on 60 vCPUs (Intel Xeon).", "r²SCAN single point with band energies, 2 runs (72 atoms, 12 k-points, bands at 1 k-point): 23 s each on 16 vCPUs (Intel Xeon).", "r²SCAN+SOC single point with band energies (72 atoms, 12 k-points, with a search for the band edges over many further k-points): 1.9 min on 16 vCPUs (Intel Xeon).", "Together these used 19 vCPU-hours."]}}